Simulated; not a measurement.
{"formula": "K3BaCe2O6", "space_group": "C2/m", "property": "plasma frequency and Fermi velocity", "method": {"name": "r²SCAN+U (U = 1 eV on Ce)", "program": "The DFT code and BoltzTraP2 26.3.1", "known_error": "In our tests on 28 metals, its plasma frequencies missed the measured ones by 13% in the median and were mostly too high, most of all in the magnets Fe and FeSn, at 1.7 and 2.6 times the measured."}, "notes": ["BoltzTraP2 interpolated the bands from 706 irreducible k-points. The sums over the Fermi surface are at 300 K, without spin–orbit coupling. The plasma frequency is Drude's, unscreened. All electrons are taken to have one mean free path λ, which isn't calculated. Correlations that make electrons heavier are left out.", "These figures depend on the U, and this method can leave a real Mott insulator metallic.", "These are the figures of the magnetic order that is given, and can change much with that order.", "Where Ce's 4f states lie at the Fermi level, their correlation can make the real velocity and plasma frequency far lower.", "The remaining notes are on the crystal's structure and ground state.", "r²SCAN+U can choose the wrong magnetic order, or give one to a crystal that really has none."], "caution": "Some of these results are doubtful; see the notes after them.", "values": {"plasma_frequency_eV": 0.22, "rms_fermi_velocity_1e5_m_per_s": 0.2, "resistivity_times_mean_free_path_1e-16_ohm_m2": 222, "lowest_plasma_frequency_eV": 0.06, "highest_plasma_frequency_eV": 0.26, "resistivity_times_mean_free_path_along_best_axis_1e-16_ohm_m2": 153, "resistivity_times_mean_free_path_along_worst_axis_1e-16_ohm_m2": null, "spin_polarisation_of_current_percent": 100}, "structure": {"cell": {"a": 6.404, "b": 11.09, "c": 6.599, "beta": 109.07}, "sites": [["K", "2a", 0, 0, 0], ["K", "4g", 0, 0.3347, 0], ["Ba", "2d", 0, 0.5, 0.5], ["Ce", "4h", 0, 0.1668, 0.5], ["O", "4i", 0.1942, 0, 0.6952], ["O", "8j", 0.2492, 0.1857, 0.3061]], "relaxed_in": "r²SCAN+U (U = 1 eV on Ce)", "starting_structure": "a guess, made by putting other elements into another crystal's structure, and relaxing or resizing it with learned potentials"}, "ground_state": {"method": "r²SCAN+U", "program": "dft", "energy_above_hull_meV_per_atom": 0, "magnetic_order": "ferromagnetic", "kind_of_order_is_decided_in_this_method": false}, "notes_on_the_results": {"notes": ["The plasma frequency is 0.26 eV along a, 0.26 along b and 0.06 normal to the ab plane, with a root mean square of 0.22.", "The resistivity times λ is 153 × 10⁻¹⁶ Ω m² along b, 153 along a and 2100 normal to the ab plane, with a harmonic mean of 222. A product of over 999 isn't given as a value, since it is only rough, and the k-mesh's noise can make it far too low.", "The mean plasma frequency is 0.22 eV for the majority spin and 0.00 eV for the minority spin, which add in squares. In these sums the two spins have 0.85 and 0.00 states per eV and atom. With one relaxation time, the current's spin polarisation is 100%, in favour of the majority spin.", "A plasma frequency under 0.2 eV may be mostly the k-mesh's noise.", "The remaining notes are on the crystal's structure and ground state.", "The magnetic order is undecided, since the lowest states are too close to rank with confidence.", "The ground state's Fermi level lies less than 0.1 eV above a gap of about 2.2 eV, with 1 electron between them for every 12 atoms, and less than 0.1 eV below a gap of about 1.0 eV, with 1 hole between them for every 12 atoms.", "The crystal comes out as a metal with its U, which suits insulators: a U favours moments, and an order of charges or orbitals that would open a gap can be missed."]}, "run_times": {"this_property": ["r²SCAN+U single point with band energies, 5 runs (12 atoms, 8×8×8 k-mesh, spin-polarised): from 1.8 min (bands at 107 k-points) to 2.9 min (bands at 282 k-points) on 16 vCPUs (Intel Xeon), summing to 12 min.", "BoltzTraP2, band interpolation and Boltzmann transport, 3 runs (12 atoms, 2 bands): from 3 s (107 irreducible k-points) to 5 s (706 irreducible k-points) on 4 vCPUs (AMD EPYC), summing to 11 s.", "Together these used 3.1 vCPU-hours."]}}